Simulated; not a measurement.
{"subject": "Diffusion of Ca along the Σ5 (310)[001] symmetric tilt boundary of Ir (fcc)", "series": ["Solutes and the host's own atoms diffusing along the Σ5 (310)[001] symmetric tilt boundary of Ir (fcc), in which the moving element changes", "Diffusion of Ca along grain boundaries of Ir (fcc), in which the boundary changes", "Diffusion of Ca along the Σ5 (310)[001] symmetric tilt boundary of metals, in which the host changes"], "method": "Plane-wave PAW r²SCAN, at a cutoff of 570 eV, with no spin–orbit coupling, zero-point energy, tunnelling or entropy. The periodic cell has 176 sites and one defect, 9.8 Å from its images. Its size is fixed, as are the atoms at its second boundary, 13.8 Å away. The perfect crystal's cell has 108 sites, and meshes that are about as dense. A learned potential proposed the defect's forms and the hops between them, some of several atoms at once, within about 4.5 Å of the boundary. An optimiser of ours then relaxed on r²SCAN's forces the forms that might be lowest, and the forms and saddles of the lowest routes, aiming at 0.03 eV/Å, on 4 k-points and with a Gaussian smearing of 0.25 eV. Those runs had no spin. It passed by those of the host's hops that the potential, corrected by the case's DFT results, put about 0.3 eV or more under their route's top. Hops in which atoms pass from site to site in a ring round the cell were left out. Each relaxed hop was traced from end to end, in steps that move no atom by more than about 1 Å, so a short one may have no points but its ends and its top. No frequencies were calculated. Each energy is a single point on 23 k-points, with a search for lower electronic states, extrapolated from a smearing of 0.15 eV. There the program solves a few k-points and interpolates to the rest, and the search's trials take a coarser mesh. The other methods are such single points on r²SCAN's deciding structures, on 23 k-points, scaled to their own volume of Ir: PBEsol (330 eV, lengths × 0.9959) and RPBE (330 eV, lengths × 1.011). Lengths, charges and moments are r²SCAN's. A route is a chain of hops that carries Ca on without end, at least partly along the named direction, and its migration barrier is its highest point over that defect's lowest form. A guest and its vacancy or extra atom travel together, within about half the cell's width, so routes on which they part are left out. Each activation energy counts from the lowest state in its own cell, so where the boundary binds the mover it can have a higher one than the crystal and still carry more. An activation energy adds the cost of forming that defect from the lowest state of Ca in the same cell, with the host's atoms taken from or given to the perfect crystal.", "known_errors": "In random cases without a gap, a second search, twice as hard and on another potential, changed the easiest direction's value by 0.03 eV on average (2% of the mean value), and by over 0.1 eV in 4 of 32, and the other direction's by 0.02 eV on average (1% of the mean value), and by over 0.1 eV in 3 of 32. In tests, mostly of metals' grain boundaries, a new search in a cell of about twice the area changed the easiest direction's value by 0.15 eV on average (8% of the mean value), and by over 0.1 eV in 7 of 12, and the other direction's by 0.13 eV on average (6% of the mean value), and by over 0.1 eV in 3 of 11. One ordered boundary or interface at 0 K isn't a real one, which is more disordered and has many routes.", "lab_check": "This sort missed its lab check, of activation energies in metals. Differences between guests in one metal were off by 0.41 eV, or 148% of their measured size. Differences between metals' self-diffusion were off by 0.50 eV, or 54% of their measured size. Most guests' measurements are of the triple product, which includes segregation, and were compared with the route's top over the guest in the perfect crystal. The median of three of our higher-energy boundaries stood for a polycrystal. Each was taken in its easiest direction, though a real polycrystal needs the harder ones too.", "clean_boundary": {"method": "r²SCAN", "crystal": "fcc", "sigma": 5, "disorientation_deg": 36.87, "energy_J_m2": 1.66, "excess_volume_A": 0.41, "work_of_separation_J_m2": 5.01, "roomiest_hole_radius_A": 2.13, "roomiest_hole_radius_in_the_bulk_A": 1.92, "repeat_in_coincidence_cells": 1, "found_by": "A search of 1,660 trials on interatomic potentials, ranked by the learned PET-MAD, varied the grains' slide, the boundary's number of atoms and its repeat, at the crystal's composition. r²SCAN relaxed the lowest candidates, and this is the lowest of those that ended soundly, or the simplest that ties with it."}, "in_the_perfect_crystal": [{"defect": "Ca on a site", "searched": {"PET-MAD": {"starts": 5, "forms": 1}, "r²SCAN": {"forms": 1}}, "forms": [{"form": "A", "Ca": {"neighbours_A": {"Ir": [2.77, 2.77, 2.78, 2.78, 2.78, 2.78, 2.78, 2.78, 2.78, 2.78, 2.78, 2.78]}, "next_atom_beyond_those_A": 3.82, "Voronoi_volume_A3": 15.1, "from_the_nearest_Ir_site_A": 0.0, "Bader_charge_e": 1.21}, "over_the_lowest_form_eV": {"r²SCAN": 0.0}}], "lowest_form_over_the_lowest_state_of_Ca_here_eV": {"r²SCAN": 0.0, "PBEsol": 0.0, "RPBE": 0.0}}, {"defect": "Ca in place of Ir, with one Ir vacancy", "searched": {"PET-MAD": {"starts": 20, "forms": 4, "paths": 8}, "r²SCAN": {"forms": 2, "paths": 2}}, "forms": [{"form": "A", "Ca": {"neighbours_A": {"Ir": [2.7, 2.7, 2.7, 2.7, 2.79, 2.79, 2.9, 2.9, 2.9, 2.9, 3.02]}, "next_atom_beyond_those_A": 3.56, "Voronoi_volume_A3": 17.2, "from_the_nearest_Ir_site_A": 0.31, "Bader_charge_e": 1.25}, "emptiest_Ir_site_before_it_was_emptied": {"neighbours_A": {"Ir": [2.72, 2.72, 2.72, 2.72, 2.72, 2.72, 2.72, 2.72, 2.72, 2.72, 2.72, 2.72]}, "next_atom_beyond_those_A": 3.84, "Voronoi_volume_A3": 14.2}, "nearest_atom_to_that_site_now_A": 2.41, "Ca_to_that_A": 2.41, "over_the_lowest_form_eV": {"r²SCAN": 0.0}}, {"form": "B", "Ca": {"neighbours_A": {"Ir": [2.77, 2.77, 2.77, 2.77, 2.77, 2.78, 2.78, 2.78, 2.78, 2.78, 2.79, 2.79]}, "next_atom_beyond_those_A": 3.81, "Voronoi_volume_A3": 15.2, "from_the_nearest_Ir_site_A": 0.02, "Bader_charge_e": 1.21}, "emptiest_Ir_site_before_it_was_emptied": {"neighbours_A": {"Ir": [2.72, 2.72, 2.72, 2.72, 2.72, 2.72, 2.72, 2.72, 2.72, 2.72, 2.72, 2.72]}, "next_atom_beyond_those_A": 3.84, "Voronoi_volume_A3": 14.2}, "nearest_atom_to_that_site_now_A": 2.63, "Ca_to_that_A": 4.69, "over_the_lowest_form_eV": {"r²SCAN": 0.41}}], "lowest_form_over_the_lowest_state_of_Ca_here_eV": {"r²SCAN": 1.3, "PBEsol": 1.53, "RPBE": 1.19}, "main_hops": [{"hop": 1, "between_forms": ["A", "A"], "atoms_that_move_A": [["Ca", 2.1]], "Ca_at_the_top": {"neighbours_A": {"Ir": [2.56, 2.56, 2.56, 2.56]}, "next_atom_beyond_those_A": 3.03, "Voronoi_volume_A3": 18.8, "Bader_charge_e": 1.26}, "top_over_its_two_ends_eV": {"r²SCAN": [0.65, 0.65]}, "top_over_the_lowest_form_eV": {"r²SCAN": 0.65}}, {"hop": 2, "between_forms": ["A", "B"], "atoms_that_move_A": [["Ir", 2.6]], "Ir_at_the_top": {"neighbours_A": {"Ir": [2.47, 2.47, 2.5, 2.52]}, "next_atom_beyond_those_A": 2.83, "Voronoi_volume_A3": 17.7, "Bader_charge_e": 0.02}, "top_over_its_two_ends_eV": {"r²SCAN": [2.48, 2.07]}, "top_over_the_lowest_form_eV": {"r²SCAN": 2.48}}], "lowest_route_in_any_direction": {"hops_in_a_repeat": 7, "repeat_A": 2.72, "highest_hop": 2, "migration_barrier_eV": {"r²SCAN": 2.48, "PBEsol": 2.62, "RPBE": 2.33}}}, {"defect": "Ca as an interstitial, or on a site beside an interstitial Ir atom", "not_calculated": "The learned potential put this defect's forms, and any routes that it found, over 1 eV above another's."}], "at_the_boundary": [{"defect": "Ca on a site", "searched": {"PET-MAD": {"starts": 23, "forms": 7}, "r²SCAN": {"forms": 1}}, "forms": [{"form": "A", "Ca": {"height_A": 0.64, "neighbours_A": {"Ir": [2.8, 2.81, 2.83, 2.83, 2.97, 2.99, 2.99, 3.02, 3.02, 3.05, 3.16, 3.23, 3.23, 3.31]}, "next_atom_beyond_those_A": 3.7, "Voronoi_volume_A3": 18.5, "from_the_nearest_Ir_site_A": 0.48, "Bader_charge_e": 1.32}, "over_the_lowest_form_eV": {"r²SCAN": 0.0}}], "lowest_form_over_the_lowest_state_of_Ca_here_eV": {"r²SCAN": 0.0, "PBEsol": 0.0, "RPBE": 0.0}}, {"defect": "Ca in place of Ir, with one Ir vacancy", "searched": {"PET-MAD": {"starts": 169, "forms": 160, "paths": 498}, "r²SCAN": {"forms": 10, "paths": 5, "further_tops_looked_at": 4}}, "forms": [{"form": "A", "Ca": {"height_A": 0.65, "neighbours_A": {"Ir": [2.81, 2.81, 2.83, 2.85, 2.97, 3.0, 3.01, 3.02, 3.04, 3.05, 3.18, 3.2, 3.22, 3.28]}, "next_atom_beyond_those_A": 3.71, "Voronoi_volume_A3": 18.6, "from_the_nearest_Ir_site_A": 0.47, "Bader_charge_e": 1.33}, "emptiest_Ir_site_before_it_was_emptied": {"height_A": 4.19, "neighbours_A": {"Ir": [2.68, 2.7, 2.7, 2.7, 2.7, 2.7, 2.71, 2.72, 2.72, 2.73, 2.75, 2.75]}, "next_atom_beyond_those_A": 3.76, "Voronoi_volume_A3": 14.1}, "nearest_atom_to_that_site_now_A": 2.56, "Ca_to_that_A": 5.14, "over_the_lowest_form_eV": {"r²SCAN": 0.0}}, {"form": "B", "Ca": {"height_A": 0.65, "neighbours_A": {"Ir": [2.78, 2.85, 2.86, 3.05, 3.1, 3.2, 3.21, 3.35, 3.42, 3.44, 3.5, 3.51]}, "next_atom_beyond_those_A": 3.54, "Voronoi_volume_A3": 22.3, "from_the_nearest_Ir_site_A": 1.23, "Bader_charge_e": 1.4}, "emptiest_Ir_site_before_it_was_emptied": {"height_A": 0.59, "neighbours_A": {"Ir": [2.5, 2.63, 2.63, 2.64, 2.66, 2.77, 2.77, 2.78, 2.78]}, "next_atom_beyond_those_A": 3.26, "Voronoi_volume_A3": 15.4}, "nearest_atom_to_that_site_now_A": 1.3, "Ca_to_that_A": 1.3, "host_atoms_well_off_their_sites": 1, "over_the_lowest_form_eV": {"r²SCAN": 0.01}}, {"form": "C", "Ca": {"height_A": 0.61, "neighbours_A": {"Ir": [2.82, 2.84, 2.86, 2.88, 2.96, 2.98, 3.0, 3.02, 3.05, 3.06, 3.17, 3.17, 3.19, 3.28]}, "next_atom_beyond_those_A": 3.76, "Voronoi_volume_A3": 18.7, "from_the_nearest_Ir_site_A": 0.51, "Bader_charge_e": 1.33}, "emptiest_Ir_site_before_it_was_emptied": {"height_A": 2.91, "neighbours_A": {"Ir": [2.66, 2.67, 2.7, 2.7, 2.72, 2.72, 2.73, 2.73, 2.73, 2.73, 2.74, 2.74]}, "next_atom_beyond_those_A": 3.81, "Voronoi_volume_A3": 14.2}, "nearest_atom_to_that_site_now_A": 2.38, "Ca_to_that_A": 4.75, "over_the_lowest_form_eV": {"r²SCAN": 0.05}}, {"form": "D", "Ca": {"height_A": 0.62, "neighbours_A": {"Ir": [2.77, 2.81, 2.86, 2.94, 2.95, 3.0, 3.05, 3.06, 3.11, 3.18, 3.2, 3.25, 3.28]}, "next_atom_beyond_those_A": 3.64, "Voronoi_volume_A3": 20.0, "from_the_nearest_Ir_site_A": 0.61, "Bader_charge_e": 1.35}, "emptiest_Ir_site_before_it_was_emptied": {"height_A": 0.59, "neighbours_A": {"Ir": [2.5, 2.63, 2.63, 2.64, 2.66, 2.77, 2.77, 2.78, 2.78]}, "next_atom_beyond_those_A": 3.26, "Voronoi_volume_A3": 15.4}, "nearest_atom_to_that_site_now_A": 2.36, "Ca_to_that_A": 2.36, "over_the_lowest_form_eV": {"r²SCAN": 0.38}}, {"form": "E", "Ca": {"height_A": 0.63, "neighbours_A": {"Ir": [2.81, 2.81, 2.82, 2.83, 2.97, 2.98, 2.99, 3.02, 3.02, 3.05, 3.15, 3.22, 3.22, 3.31]}, "next_atom_beyond_those_A": 3.85, "Voronoi_volume_A3": 18.6, "from_the_nearest_Ir_site_A": 0.49, "Bader_charge_e": 1.32}, "emptiest_Ir_site_before_it_was_emptied": {"height_A": 1.09, "neighbours_A": {"Ir": [2.72, 2.72, 2.72, 2.74, 2.74, 2.74, 2.77, 2.77, 2.78, 2.78]}, "next_atom_beyond_those_A": 3.46, "Voronoi_volume_A3": 16.6}, "nearest_atom_to_that_site_now_A": 2.61, "Ca_to_that_A": 3.63, "over_the_lowest_form_eV": {"r²SCAN": 0.48}}, {"form": "F", "Ca": {"height_A": 0.62, "neighbours_A": {"Ir": [2.8, 2.8, 2.82, 2.83, 2.93, 3.01, 3.01, 3.02, 3.02, 3.02, 3.18, 3.22, 3.23]}, "next_atom_beyond_those_A": 3.68, "Voronoi_volume_A3": 18.8, "from_the_nearest_Ir_site_A": 0.49, "Bader_charge_e": 1.32}, "emptiest_Ir_site_before_it_was_emptied": {"height_A": 1.09, "neighbours_A": {"Ir": [2.72, 2.72, 2.72, 2.74, 2.74, 2.74, 2.77, 2.77, 2.78, 2.78]}, "next_atom_beyond_those_A": 3.46, "Voronoi_volume_A3": 16.6}, "nearest_atom_to_that_site_now_A": 2.66, "Ca_to_that_A": 3.35, "over_the_lowest_form_eV": {"r²SCAN": 0.55}}, {"form": "G", "Ca": {"height_A": 0.5, "neighbours_A": {"Ir": [2.55, 2.77, 2.77, 2.78, 2.84, 2.88, 2.88, 2.91, 2.91, 3.17, 3.19]}, "next_atom_beyond_those_A": 3.77, "Voronoi_volume_A3": 17.4, "from_the_nearest_Ir_site_A": 0.09, "Bader_charge_e": 1.25}, "emptiest_Ir_site_before_it_was_emptied": {"height_A": 1.81, "neighbours_A": {"Ir": [2.5, 2.64, 2.65, 2.65, 2.67, 2.68, 2.71, 2.71, 2.74, 2.74]}, "next_atom_beyond_those_A": 3.69, "Voronoi_volume_A3": 14.9}, "nearest_atom_to_that_site_now_A": 2.31, "Ca_to_that_A": 3.97, "over_the_lowest_form_eV": {"r²SCAN": 2.58}}, {"form": "H", "Ca": {"height_A": 0.52, "neighbours_A": {"Ir": [2.59, 2.65, 2.72, 2.78, 2.93, 3.04, 3.09, 3.19, 3.2, 3.21]}, "next_atom_beyond_those_A": 3.56, "Voronoi_volume_A3": 19.5, "from_the_nearest_Ir_site_A": 0.87, "Bader_charge_e": 1.29}, "emptiest_Ir_site_before_it_was_emptied": {"height_A": 1.09, "neighbours_A": {"Ir": [2.72, 2.72, 2.72, 2.74, 2.74, 2.74, 2.77, 2.77, 2.78, 2.78]}, "next_atom_beyond_those_A": 3.46, "Voronoi_volume_A3": 16.6}, "nearest_atom_to_that_site_now_A": 1.61, "Ca_to_that_A": 1.96, "host_atoms_well_off_their_sites": 1, "over_the_lowest_form_eV": {"r²SCAN": 2.95}}], "lowest_form_over_the_lowest_state_of_Ca_here_eV": {"r²SCAN": 1.17, "PBEsol": 1.3, "RPBE": 0.99}, "main_hops": [{"hop": 1, "between_forms": ["one that isn't listed", "one that isn't listed"], "atoms_that_move_A": [["Ir", 2.69]], "Ir_at_the_top": {"height_A": 1.87, "neighbours_A": {"Ir": [2.51, 2.58, 2.58, 2.74, 2.86, 2.97, 3.13], "Ca": [2.77]}, "next_atom_beyond_those_A": 3.24, "Voronoi_volume_A3": 18.4, "Bader_charge_e": -0.07}, "top_over_the_lowest_form_eV": {"r²SCAN": 2.77}}, {"hop": 2, "between_forms": ["E", "F"], "atoms_that_move_A": [["Ca", 3.28]], "Ca_at_the_top": {"height_A": 0.33, "neighbours_A": {"Ir": [2.53, 2.53, 2.65, 2.65, 2.88, 3.02, 3.16]}, "next_atom_beyond_those_A": 3.46, "Voronoi_volume_A3": 21.4, "Bader_charge_e": 1.27}, "top_over_its_two_ends_eV": {"r²SCAN": [2.32, 2.25]}, "top_over_the_lowest_form_eV": {"r²SCAN": 2.79}}, {"hop": 3, "between_forms": ["D", "H"], "atoms_that_move_A": [["Ir", 1.63], ["Ca", 1.5]], "Ca_at_the_top": {"height_A": 0.52, "neighbours_A": {"Ir": [2.59, 2.65, 2.72, 2.78, 2.93, 3.04, 3.09, 3.19, 3.2, 3.21]}, "next_atom_beyond_those_A": 3.56, "Voronoi_volume_A3": 19.5, "Bader_charge_e": 1.29}, "top": "Its higher end, as no barrier was found between the two.", "top_over_its_two_ends_eV": {"r²SCAN": [2.56, 0.0]}, "top_over_the_lowest_form_eV": {"r²SCAN": 2.95}}, {"hop": 4, "between_forms": ["H", "G"], "atoms_that_move_A": [["Ir", 1.46], ["Ca", 0.87]], "Ca_at_the_top": {"height_A": 0.52, "neighbours_A": {"Ir": [2.59, 2.65, 2.72, 2.78, 2.93, 3.04, 3.09, 3.19, 3.2, 3.21]}, "next_atom_beyond_those_A": 3.56, "Voronoi_volume_A3": 19.5, "Bader_charge_e": 1.29}, "top": "Its higher end, as no barrier was found between the two.", "top_over_its_two_ends_eV": {"r²SCAN": [0.0, 0.37]}, "top_over_the_lowest_form_eV": {"r²SCAN": 2.95}}], "lowest_route_along_[001]": {"hops_in_a_repeat": 6, "repeat_A": {"[001]": 3.85, "[1-30]": 0.0}, "highest_hop": 4, "migration_barrier_eV": {"r²SCAN": 2.95, "PBEsol": 2.99, "RPBE": 2.78}}, "lowest_route_along_[1-30]": {"hops_in_a_repeat": 10, "repeat_A": {"[001]": 0.0, "[1-30]": 6.08}, "highest_hop": 2, "migration_barrier_eV": {"r²SCAN": 2.79, "PBEsol": 2.94, "RPBE": 2.69}}}, {"defect": "Ca as an interstitial, or on a site beside an interstitial Ir atom", "searched": {"PET-MAD": {"starts": 138, "forms": 101, "paths": 1063}, "r²SCAN": {"forms": 20, "paths": 8, "further_tops_looked_at": 12}}, "forms": [{"form": "A", "Ca": {"height_A": 0.64, "neighbours_A": {"Ir": [2.82, 2.83, 2.84, 2.94, 2.97, 2.98, 3.01, 3.04, 3.08, 3.09, 3.15, 3.2, 3.23, 3.29]}, "next_atom_beyond_those_A": 3.72, "Voronoi_volume_A3": 18.9, "from_the_nearest_Ir_site_A": 0.51, "Bader_charge_e": 1.34}, "Ir_atom_farthest_off_a_site": {"height_A": 1.27, "neighbours_A": {"Ir": [2.49, 2.52, 2.53, 2.55, 2.64, 2.67, 2.67, 2.83, 2.95, 3.2]}, "next_atom_beyond_those_A": 3.57, "Voronoi_volume_A3": 15.1, "from_the_nearest_Ir_site_A": 1.49}, "Ca_to_that_A": 4.51, "host_atoms_well_off_their_sites": 4, "over_the_lowest_form_eV": {"r²SCAN": 0.0}}, {"form": "B", "Ca": {"height_A": 0.48, "neighbours_A": {"Ir": [2.85, 2.86, 2.88, 2.91, 3.0, 3.01, 3.06, 3.09, 3.1, 3.21, 3.29, 3.3, 3.52, 3.59, 3.67]}, "next_atom_beyond_those_A": 4.07, "Voronoi_volume_A3": 20.7, "from_the_nearest_Ir_site_A": 0.68, "Bader_charge_e": 1.37}, "Ir_atom_farthest_off_a_site": {"height_A": 1.01, "neighbours_A": {"Ir": [2.51, 2.55, 2.57, 2.59, 2.59, 2.62, 2.64, 2.66, 2.68, 2.98]}, "next_atom_beyond_those_A": 3.62, "Voronoi_volume_A3": 14.1, "from_the_nearest_Ir_site_A": 1.72}, "Ca_to_that_A": 4.63, "host_atoms_well_off_their_sites": 6, "over_the_lowest_form_eV": {"r²SCAN": 2.22}}, {"form": "C", "Ca": {"height_A": 0.54, "neighbours_A": {"Ir": [2.72, 2.78, 2.83, 2.85, 2.88, 2.91, 2.97, 3.15, 3.28, 3.32, 3.36, 3.37, 3.39]}, "next_atom_beyond_those_A": 3.58, "Voronoi_volume_A3": 20.2, "from_the_nearest_Ir_site_A": 1.09, "Bader_charge_e": 1.34}, "Ir_atom_farthest_off_a_site": {"height_A": 1.01, "neighbours_A": {"Ir": [2.5, 2.58, 2.59, 2.6, 2.61, 2.66, 2.66, 2.73, 2.75], "Ca": [2.78]}, "next_atom_beyond_those_A": 3.64, "Voronoi_volume_A3": 14.2, "from_the_nearest_Ir_site_A": 1.88}, "Ca_to_that_A": 2.78, "host_atoms_well_off_their_sites": 5, "over_the_lowest_form_eV": {"r²SCAN": 2.34}}, {"form": "D", "Ca": {"height_A": 0.41, "neighbours_A": {"Ir": [2.62, 2.79, 2.85, 2.85, 2.86, 2.86, 2.9, 2.94, 2.97, 3.02, 3.06, 3.06, 3.31]}, "next_atom_beyond_those_A": 3.77, "Voronoi_volume_A3": 17.3, "from_the_nearest_Ir_site_A": 0.22, "Bader_charge_e": 1.28}, "Ir_atom_farthest_off_a_site": {"height_A": 1.22, "neighbours_A": {"Ir": [2.52, 2.56, 2.56, 2.6, 2.68, 2.72, 2.73, 2.79, 2.83], "Ca": [3.02]}, "next_atom_beyond_those_A": 3.41, "Voronoi_volume_A3": 15.2, "from_the_nearest_Ir_site_A": 1.53}, "Ca_to_that_A": 3.02, "host_atoms_well_off_their_sites": 6, "over_the_lowest_form_eV": {"r²SCAN": 2.68}}, {"form": "E", "Ca": {"height_A": 0.56, "neighbours_A": {"Ir": [2.6, 2.68, 2.77, 2.79, 2.81, 2.83, 2.87, 2.95, 3.12, 3.17, 3.27, 3.35, 3.41]}, "next_atom_beyond_those_A": 3.76, "Voronoi_volume_A3": 17.5, "from_the_nearest_Ir_site_A": 0.35, "Bader_charge_e": 1.26}, "Ir_atom_farthest_off_a_site": {"height_A": 1.15, "neighbours_A": {"Ir": [2.5, 2.56, 2.56, 2.57, 2.61, 2.64, 2.73, 2.82, 2.82, 3.0]}, "next_atom_beyond_those_A": 3.41, "Voronoi_volume_A3": 14.8, "from_the_nearest_Ir_site_A": 1.58}, "Ca_to_that_A": 3.41, "host_atoms_well_off_their_sites": 6, "over_the_lowest_form_eV": {"r²SCAN": 2.8}}, {"form": "F", "Ca": {"height_A": 0.26, "neighbours_A": {"Ir": [2.64, 2.77, 2.82, 2.84, 2.84, 2.84, 3.01, 3.06, 3.11, 3.13, 3.17, 3.19]}, "next_atom_beyond_those_A": 3.47, "Voronoi_volume_A3": 18.7, "from_the_nearest_Ir_site_A": 0.52, "Bader_charge_e": 1.3}, "Ir_atom_farthest_off_a_site": {"height_A": 1.25, "neighbours_A": {"Ir": [2.51, 2.53, 2.58, 2.63, 2.64, 2.64, 2.77, 2.83, 2.91]}, "next_atom_beyond_those_A": 3.17, "Voronoi_volume_A3": 15.5, "from_the_nearest_Ir_site_A": 1.55}, "Ca_to_that_A": 3.17, "host_atoms_well_off_their_sites": 7, "over_the_lowest_form_eV": {"r²SCAN": 2.91}}], "lowest_form_over_the_lowest_state_of_Ca_here_eV": {"r²SCAN": 1.38, "PBEsol": 1.44, "RPBE": 1.24}, "main_hops": [{"hop": 1, "between_forms": ["E", "one that isn't listed"], "atoms_that_move_A": [["Ir", 1.58], ["Ir", 1.56], ["Ir", 1.54], ["Ir", 1.37], ["Ir", 1.1]], "Ir_at_the_top": {"height_A": 1.52, "neighbours_A": {"Ir": [2.49, 2.5, 2.55, 2.61, 2.63, 2.64, 2.69, 2.88]}, "next_atom_beyond_those_A": 3.3, "Voronoi_volume_A3": 15.7, "Bader_charge_e": 0.01}, "top_over_the_lowest_form_eV": {"r²SCAN": 2.93}}, {"hop": 2, "between_forms": ["C", "E"], "atoms_that_move_A": [["Ir", 1.68], ["Ca", 1.53], ["Ir", 0.98], ["Ir", 0.96]], "Ca_at_the_top": {"height_A": 0.59, "neighbours_A": {"Ir": [2.62, 2.63, 2.8, 2.83, 2.86, 2.94, 2.96, 3.09, 3.18, 3.19]}, "next_atom_beyond_those_A": 3.48, "Voronoi_volume_A3": 18.6, "Bader_charge_e": 1.29}, "top_over_its_two_ends_eV": {"r²SCAN": [0.68, 0.22]}, "top_over_the_lowest_form_eV": {"r²SCAN": 3.02}}, {"hop": 3, "between_forms": ["B", "F"], "atoms_that_move_A": [["Ca", 1.89], ["Ir", 1.15], ["Ir", 0.97], ["Ir", 0.86]], "Ca_at_the_top": {"height_A": 0.0, "neighbours_A": {"Ir": [2.63, 2.76, 2.8, 2.82, 2.85, 2.98, 2.99, 3.11, 3.25]}, "next_atom_beyond_those_A": 3.48, "Voronoi_volume_A3": 20.5, "Bader_charge_e": 1.33}, "top_over_its_two_ends_eV": {"r²SCAN": [0.89, 0.2]}, "top_over_the_lowest_form_eV": {"r²SCAN": 3.11}}, {"hop": 4, "between_forms": ["F", "D"], "atoms_that_move_A": [["Ir", 1.63]], "Ir_at_the_top": {"height_A": 1.32, "neighbours_A": {"Ir": [2.5, 2.53, 2.57, 2.7, 2.86, 2.89, 3.08], "Ca": [2.88]}, "next_atom_beyond_those_A": 3.23, "Voronoi_volume_A3": 18.1, "Bader_charge_e": -0.1}, "top_over_its_two_ends_eV": {"r²SCAN": [0.45, 0.68]}, "top_over_the_lowest_form_eV": {"r²SCAN": 3.37}}], "lowest_route_along_[001]": {"highest_hop": 2, "migration_barrier_eV": {"r²SCAN": 3.02, "PBEsol": 3.03, "RPBE": 2.76}}, "lowest_route_along_[1-30]": {"highest_hop": 4, "migration_barrier_eV": {"r²SCAN": 3.37, "PBEsol": 3.47, "RPBE": 3.1}}}], "result": {"in the perfect crystal": {"carried_in_r²SCAN_by": "Ca in place of Ir, with one Ir vacancy", "activation_energy_eV": {"r²SCAN": 3.78, "PBEsol": 4.15, "RPBE": 3.52}}, "along [001]": {"carried_in_r²SCAN_by": "Ca in place of Ir, with one Ir vacancy", "activation_energy_eV": {"r²SCAN": 4.12, "PBEsol": 4.29, "RPBE": 3.77}}, "along [1-30]": {"carried_in_r²SCAN_by": "Ca in place of Ir, with one Ir vacancy", "activation_energy_eV": {"r²SCAN": 3.96, "PBEsol": 4.24, "RPBE": 3.67}}, "segregation_energy_eV_negative_if_bound": {"r²SCAN": -2.27, "PBEsol": -2.24, "RPBE": -2.19}, "easiest_top_over_the_lowest_state_in_the_perfect_crystal_eV": {"r²SCAN": 1.69, "PBEsol": 2.0, "RPBE": 1.48}, "easiest_direction_less_the_perfect_crystal_eV": {"r²SCAN": 0.18, "PBEsol": 0.09, "RPBE": 0.16}, "agreement": "The methods agree on the sign. In r²SCAN, PBEsol and RPBE the activation energy is higher along the boundary. They span 0.09 eV, or 50% of the largest.", "with_the_segregation_energy_counted": {"about": "That difference plus the segregation energy is the change in the activation energy of the flux of Ca, while it's dilute and in equilibrium with the perfect crystal. A strongly bound one soon fills its sites, and then gains less.", "easiest_direction_less_the_perfect_crystal_eV": {"r²SCAN": -2.09, "PBEsol": -2.15, "RPBE": -2.03}, "agreement": "The methods agree on the sign. In r²SCAN, PBEsol and RPBE that flux has a lower activation energy along the boundary. They span 0.12 eV, or 6% of the largest."}, "log10_rates": {"about": "The common logarithm of (kT/h) exp(−E/kT), per second, with that activation energy as E. The prefactor is assumed, and entropies and correlation are left out, so it may be off by a few powers of ten.", "at_100_C": {"easiest direction": {"r²SCAN": -40.6, "PBEsol": -44.4, "RPBE": -36.7, "spread": 7.7}, "perfect crystal": {"r²SCAN": -38.2, "PBEsol": -43.2, "RPBE": -34.7, "spread": 8.5}}, "at_400_C": {"easiest direction": {"r²SCAN": -16.5, "PBEsol": -18.6, "RPBE": -14.3, "spread": 4.3}, "perfect crystal": {"r²SCAN": -15.2, "PBEsol": -17.9, "RPBE": -13.2, "spread": 4.7}}}}, "structures": {"of": "Ca in place of Ir, with one Ir vacancy, at the boundary, relaxed in r²SCAN", "cell_A": [[7.69, 6.0794, 0.0], [-7.69, 6.0794, 0.0], [0.0, 0.0, 27.5599]], "boundary_at_z_A": 13.78, "symbols": "Ir Ir Ir Ir Ir Ir Ir Ir Ir Ir Ir Ir Ir Ir Ir Ir Ir Ir Ir Ir Ir Ir Ir Ir Ir Ir Ir Ir Ir Ir Ir Ir Ir Ir Ir Ir Ir Ir Ir Ir Ir Ir Ir Ir Ir Ir Ir Ir Ir Ir Ir Ir Ir Ir Ir Ir Ir Ir Ir Ir Ir Ir Ir Ir Ir Ir Ir Ir Ir Ir Ir Ir Ir Ir Ir Ir Ir Ir Ir Ir Ir Ir Ir Ir Ir Ir Ir Ir Ir Ir Ir Ir Ir Ir Ir Ir Ir Ir Ir Ir Ir Ir Ir Ir Ir Ir Ir Ir Ir Ir Ir Ir Ir Ir Ir Ir Ir Ir Ir Ir Ir Ir Ir Ir Ir Ir Ir Ir Ir Ir Ir Ir Ir Ir Ir Ir Ir Ir Ir Ir Ir Ir Ir Ir Ir Ir Ir Ir Ir Ir Ir Ir Ir Ir Ir Ir Ir Ir Ir Ir Ir Ir Ir Ir Ir Ir Ir Ir Ir Ir Ir Ir Ir Ir Ca", "lowest_form_A": [[-0.96, 8.61, 0.59], [-2.88, 6.67, 1.09], [-0.96, 10.94, 1.81], [-0.96, 7.9, 25.75], [-2.88, 9.71, 26.47], [-0.96, 11.64, 26.97], [2.88, 2.53, 0.59], [0.96, 0.59, 1.09], [2.88, 4.87, 1.81], [2.88, 1.83, 25.75], [0.96, 3.63, 26.47], [2.88, 5.57, 26.97], [2.88, 8.61, 0.59], [0.96, 6.67, 1.09], [2.88, 10.94, 1.81], [2.88, 7.9, 25.75], [0.96, 9.71, 26.47], [2.88, 11.64, 26.97], [6.73, 8.61, 0.59], [4.81, 6.67, 1.09], [6.73, 10.94, 1.81], [6.73, 7.9, 25.75], [4.81, 9.71, 26.47], [6.73, 11.64, 26.97], [-2.88, 9.09, 2.31], [-0.96, 7.29, 2.91], [-2.89, 11.5, 3.54], [-0.96, 9.69, 4.18], [-2.88, 7.88, 4.76], [-0.97, 12.11, 5.37], [-2.89, 10.3, 6.0], [-0.97, 8.44, 6.6], [-2.88, 6.65, 7.18], [-0.99, 10.88, 7.81], [-2.88, 9.09, 8.43], [-0.96, 7.23, 9.04], [-0.98, 9.69, 10.25], [-2.88, 7.82, 10.86], [-0.96, 5.95, 11.4], [-2.91, 10.32, 11.84], [-2.98, 6.37, 13.16], [-3.02, 9.88, 14.32], [-0.96, 11.64, 14.87], [-2.89, 7.39, 15.5], [-0.97, 9.25, 16.04], [-2.88, 11.01, 16.71], [-0.96, 6.8, 17.27], [-2.87, 8.59, 17.93], [-0.96, 10.4, 18.55], [-2.88, 6.15, 19.12], [-0.96, 7.96, 19.74], [-2.88, 9.79, 20.38], [-0.96, 11.59, 20.95], [-2.88, 7.34, 21.58], [-0.96, 9.15, 22.19], [-2.88, 10.98, 22.8], [-0.96, 6.7, 23.37], [-2.88, 8.51, 24.02], [-0.96, 10.36, 24.64], [-2.88, 12.15, 25.24], [0.96, 3.0, 2.32], [2.89, 1.21, 2.91], [0.96, 5.43, 3.54], [2.88, 3.61, 4.18], [0.96, 1.79, 4.76], [2.88, 6.04, 5.36], [0.97, 4.22, 5.98], [2.89, 2.37, 6.59], [0.97, 0.57, 7.17], [2.91, 4.79, 7.82], [0.96, 2.97, 8.4], [2.87, 1.14, 8.99], [0.98, 5.41, 9.57], [2.9, 3.59, 10.2], [0.96, 1.72, 10.85], [2.87, -0.05, 11.4], [0.96, 4.13, 11.91], [2.91, 2.34, 12.71], [0.95, 0.43, 13.18], [0.96, 3.62, 14.35], [2.86, 5.59, 14.94], [0.96, 1.29, 15.57], [2.87, 3.14, 16.1], [0.94, 4.94, 16.7], [2.88, 0.71, 17.32], [0.96, 2.51, 17.96], [2.88, 4.32, 18.53], [0.96, 0.07, 19.15], [2.89, 1.88, 19.75], [0.96, 3.71, 20.38], [2.88, 5.51, 20.95], [0.96, 1.26, 21.58], [2.88, 3.07, 22.2], [0.96, 4.9, 22.8], [2.88, 0.62, 23.37], [0.96, 2.43, 24.02], [2.88, 4.28, 24.64], [0.96, 6.07, 25.24], [0.96, 9.09, 2.31], [2.88, 7.29, 2.91], [0.96, 11.51, 3.54], [2.87, 9.7, 4.19], [0.96, 7.87, 4.76], [2.89, 12.12, 5.35], [0.95, 10.29, 5.98], [2.88, 8.44, 6.59], [0.96, 6.65, 7.17], [2.87, 10.86, 7.79], [0.95, 9.05, 8.41], [2.91, 7.19, 9.0], [0.92, 11.47, 9.56], [2.88, 9.64, 10.21], [0.94, 7.81, 10.88], [2.91, 6.01, 11.35], [1.02, 10.26, 11.94], [2.85, 8.44, 12.69], [1.08, 6.38, 13.16], [1.08, 9.82, 14.38], [2.9, 11.67, 14.93], [0.96, 7.39, 15.52], [2.91, 9.22, 16.11], [0.96, 11.02, 16.73], [2.88, 6.79, 17.32], [0.95, 8.6, 17.93], [2.89, 10.4, 18.53], [0.95, 6.15, 19.12], [2.88, 7.96, 19.75], [0.96, 9.79, 20.38], [2.89, 11.59, 20.95], [0.96, 7.34, 21.58], [2.88, 9.15, 22.2], [0.96, 10.98, 22.8], [2.88, 6.7, 23.37], [0.96, 8.51, 24.02], [2.89, 10.36, 24.64], [0.96, 12.15, 25.24], [4.81, 9.07, 2.34], [6.73, 7.29, 2.92], [4.81, 11.51, 3.54], [6.74, 9.7, 4.19], [4.8, 7.87, 4.77], [6.73, 12.12, 5.35], [4.8, 10.3, 5.98], [6.73, 8.44, 6.59], [4.8, 6.62, 7.22], [6.73, 10.87, 7.8], [4.8, 9.03, 8.4], [6.71, 7.2, 9.01], [4.8, 11.48, 9.58], [6.73, 9.62, 10.21], [4.8, 7.75, 10.82], [6.7, 5.99, 11.42], [4.81, 10.18, 11.9], [6.72, 8.45, 12.69], [4.79, 6.52, 13.17], [4.81, 9.7, 14.35], [6.74, 11.64, 14.84], [4.8, 7.36, 15.57], [6.73, 9.21, 16.09], [4.82, 11.03, 16.68], [6.73, 6.78, 17.32], [4.81, 8.6, 17.96], [6.73, 10.4, 18.53], [4.8, 6.15, 19.15], [6.73, 7.96, 19.76], [4.8, 9.79, 20.38], [6.73, 11.58, 20.95], [4.8, 7.34, 21.58], [6.73, 9.15, 22.2], [4.81, 10.98, 22.8], [6.73, 6.7, 23.37], [4.81, 8.51, 24.02], [6.73, 10.36, 24.64], [4.81, 12.15, 25.24], [-0.97, 8.36, 13.13]], "top_of_the_easiest_route_A": [[-0.96, 8.61, 0.59], [-2.88, 6.67, 1.09], [-0.96, 10.94, 1.81], [-0.96, 7.9, 25.75], [-2.88, 9.71, 26.47], [-0.96, 11.64, 26.97], [2.88, 2.53, 0.59], [0.96, 0.59, 1.09], [2.88, 4.87, 1.81], [2.88, 1.83, 25.75], [0.96, 3.63, 26.47], [2.88, 5.57, 26.97], [2.88, 8.61, 0.59], [0.96, 6.67, 1.09], [2.88, 10.94, 1.81], [2.88, 7.9, 25.75], [0.96, 9.71, 26.47], [2.88, 11.64, 26.97], [6.73, 8.61, 0.59], [4.81, 6.67, 1.09], [6.73, 10.94, 1.81], [6.73, 7.9, 25.75], [4.81, 9.71, 26.47], [6.73, 11.64, 26.97], [-2.88, 9.1, 2.31], [-0.96, 7.31, 2.91], [-2.89, 11.54, 3.53], [-0.96, 9.73, 4.18], [-2.88, 7.92, 4.75], [-0.96, 12.17, 5.36], [-2.88, 10.36, 5.97], [-0.96, 8.52, 6.61], [-2.88, 6.73, 7.16], [-0.96, 10.98, 7.79], [-2.87, 9.17, 8.43], [-0.96, 7.34, 9.04], [-2.88, 11.6, 9.59], [-0.96, 9.79, 10.29], [-2.84, 7.96, 10.88], [-0.97, 6.13, 11.45], [-3.1, 10.4, 11.95], [-2.9, 6.65, 13.19], [-3.27, 9.43, 14.38], [-2.88, 7.23, 15.62], [-0.96, 9.05, 16.2], [-2.88, 10.87, 16.66], [-0.96, 6.64, 17.34], [-2.89, 8.48, 17.97], [-0.96, 10.31, 18.52], [-2.89, 6.05, 19.16], [-0.96, 7.86, 19.77], [-2.89, 9.71, 20.39], [-0.96, 11.5, 20.97], [-2.88, 7.27, 21.59], [-0.96, 9.09, 22.21], [-2.88, 10.93, 22.81], [-0.96, 6.66, 23.38], [-2.88, 8.48, 24.02], [-0.96, 10.33, 24.65], [-2.88, 12.13, 25.25], [0.96, 3.02, 2.31], [2.89, 1.23, 2.91], [0.96, 5.46, 3.53], [2.88, 3.65, 4.18], [0.96, 1.84, 4.74], [2.88, 6.1, 5.34], [0.96, 4.28, 5.96], [2.9, 2.45, 6.59], [0.98, 0.65, 7.17], [2.88, 4.89, 7.78], [0.95, 3.07, 8.38], [2.9, 1.25, 9.0], [0.95, 5.52, 9.58], [2.83, 3.69, 10.17], [0.93, 1.83, 10.82], [2.93, 0.07, 11.42], [0.94, 4.29, 11.96], [2.85, 2.45, 12.57], [1.03, 0.57, 13.19], [0.95, 3.51, 14.37], [2.87, 5.45, 14.91], [0.97, 1.14, 15.59], [2.78, 3.0, 16.23], [0.93, 4.8, 16.72], [2.87, 0.57, 17.34], [0.93, 2.37, 18.0], [2.88, 4.22, 18.57], [0.95, -0.04, 19.16], [2.88, 1.78, 19.77], [0.97, 3.63, 20.39], [2.89, 5.43, 20.98], [0.96, 1.19, 21.6], [2.89, 3.01, 22.22], [0.96, 4.84, 22.81], [2.88, 0.58, 23.39], [0.96, 2.4, 24.02], [2.88, 4.25, 24.65], [0.96, 6.05, 25.25], [0.96, 9.1, 2.31], [2.88, 7.31, 2.91], [0.96, 11.54, 3.53], [2.88, 9.73, 4.18], [0.96, 7.92, 4.75], [2.89, 12.17, 5.34], [0.96, 10.36, 5.97], [2.87, 8.53, 6.59], [0.96, 6.73, 7.17], [2.88, 10.97, 7.78], [0.95, 9.17, 8.43], [2.87, 7.33, 9.0], [0.95, 11.6, 9.59], [2.94, 9.77, 10.17], [0.91, 7.96, 10.88], [2.83, 6.15, 11.42], [1.17, 10.4, 11.95], [2.91, 8.53, 12.57], [0.97, 6.64, 13.19], [1.34, 9.43, 14.38], [2.89, 11.53, 14.91], [0.94, 7.23, 15.62], [2.98, 9.08, 16.23], [0.95, 10.87, 16.66], [2.89, 6.65, 17.34], [0.96, 8.48, 17.97], [2.88, 10.3, 18.57], [0.96, 6.04, 19.16], [2.88, 7.86, 19.77], [0.96, 9.71, 20.39], [2.88, 11.51, 20.98], [0.96, 7.27, 21.59], [2.88, 9.09, 22.22], [0.96, 10.93, 22.81], [2.88, 6.66, 23.39], [0.96, 8.48, 24.03], [2.88, 10.33, 24.65], [0.96, 12.13, 25.25], [4.81, 9.1, 2.31], [6.73, 7.31, 2.92], [4.81, 11.54, 3.53], [6.73, 9.73, 4.18], [4.8, 7.92, 4.74], [6.73, 12.17, 5.35], [4.8, 10.36, 5.96], [6.73, 8.52, 6.58], [4.79, 6.73, 7.17], [6.73, 10.97, 7.79], [4.82, 9.15, 8.38], [6.73, 7.32, 8.98], [4.82, 11.6, 9.58], [6.73, 9.77, 10.22], [4.84, 7.91, 10.82], [6.72, 6.14, 11.5], [4.82, 10.37, 11.97], [6.72, 8.54, 12.7], [4.73, 6.65, 13.19], [4.81, 9.59, 14.37], [6.72, 11.55, 14.85], [4.79, 7.22, 15.59], [6.73, 9.06, 16.1], [4.83, 10.88, 16.72], [6.73, 6.64, 17.29], [4.83, 8.45, 18.0], [6.73, 10.28, 18.56], [4.81, 6.04, 19.16], [6.73, 7.86, 19.79], [4.79, 9.71, 20.39], [6.73, 11.51, 20.97], [4.8, 7.27, 21.6], [6.73, 9.09, 22.2], [4.81, 10.92, 22.81], [6.73, 6.66, 23.38], [4.8, 8.48, 24.02], [6.73, 10.33, 24.64], [4.81, 12.13, 25.25], [-0.96, 9.92, 13.45]]}, "run_times": ["search for forms and paths on the learned potential PET-MAD, 18 runs (107 to 177 atoms): 3 to 3,584 s each on 8 vCPUs (AMD EPYC, Intel Xeon).", "search for forms and paths on the learned potential PET-MAD, 2 runs (175 to 177 atoms): 3,678 to 13,010 s each on 16 vCPUs (AMD EPYC, Intel Xeon).", "force constants on the learned potential PET-MAD, from which DFT's optimiser starts, 17 runs (175 to 177 atoms): 54 to 305 s each on 8 vCPUs (AMD EPYC, Intel Xeon).", "r²SCAN relaxations of forms, paths and saddles in the DFT code, 19 runs (175 to 177 atoms): 20 to 253 s each on one H100.", "r²SCAN single point, with a search for lower electronic states, in the DFT code, 26 runs (107 to 177 atoms): 41 to 85 s each on one H100.", "PBEsol stresses of the perfect crystal, for its lattice, in the DFT code (1 atoms): 5 s on 16 vCPUs (AMD EPYC).", "PBEsol single point, with a search for lower electronic states, in the DFT code, 9 runs (175 to 177 atoms): 28 to 37 s each on one H100.", "RPBE stresses of the perfect crystal, for its lattice, in the DFT code (1 atoms): 5 s on 16 vCPUs (AMD EPYC).", "RPBE single point, with a search for lower electronic states, in the DFT code, 9 runs (175 to 177 atoms): 29 to 41 s each on one H100.", "r²SCAN single point, with a search for lower electronic states, in the DFT code, 2 runs (108 to 176 atoms): 49 to 62 s each on one H200.", "PBEsol single point, with a search for lower electronic states, in the DFT code (176 atoms): 26 s on one H200.", "RPBE single point, with a search for lower electronic states, in the DFT code (176 atoms): 26 s on one H200.", "r²SCAN relaxations of forms, paths and saddles in the DFT code, 5 runs (107 to 108 atoms): 399 to 897 s each on 8 vCPUs (AMD EPYC 9755).", "PBEsol single point, with a search for lower electronic states, in the DFT code, 4 runs (107 to 108 atoms): 197 to 263 s each on 8 vCPUs (AMD EPYC, AMD EPYC 9755).", "RPBE single point, with a search for lower electronic states, in the DFT code, 4 runs (107 to 108 atoms): 258 to 411 s each on 8 vCPUs (AMD EPYC, AMD EPYC 9755)."]}